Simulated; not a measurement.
{"formula": "HfZr2", "space_group": "Pnma", "property": "optical response and colour of a metal", "method": {"name": "r²SCAN", "program": "dft", "known_error": "In our tests on 21 metals, its reflectance near 633 nm missed the measured one by 4 percentage points in the median, but by 19 to 28 in copper, TiN and AuAl₂, and in an earlier test by 38 in VN."}, "notes": ["The spectrum is that of independent particles, without local fields or spin–orbit coupling. The free electrons' damping isn't calculated, but taken as 0.1 eV. The transitions between bands are smeared by 0.1 eV, and their lifetimes, which would smooth peaks and dips, are left out.", "A reflectance is a flat surface's at normal incidence, and the colour is that of its mirror reflection in daylight. They and ε are means over polarisations. The film is free-standing and has that mean ε, and the sunlight is AM1.5G. The sphere is far smaller than the wavelength, and a value for a range is a mean over photon energy. The dip is the lowest clear local minimum from 390 to 750 nm, and its place is only rough.", "The lowest plasmon is taken as the first energy at which ε₁ rises through zero with an ε₂ under 2, or under 5 if that zero is sharp. The strongest peak of energy loss can lie far higher. Over 8 eV ε₁ often grazes zero, so the plasmon can be many eV wide, and another zero could have counted. Its energy hasn't been tested against measurement."], "structure": {"cell": {"a": 5.602, "b": 5.114, "c": 9.683}, "sites": [["Hf", "4c", 0.1701, 0.25, 0.1681], ["Zr", "4c", 0.1606, 0.25, 0.8331], ["Zr", "4c", 0.1679, 0.25, 0.4985]], "relaxed_in": "r²SCAN", "starting_structure": "a calculated one from the Alexandria database"}, "values": {"unscreened_plasma_energy_of_free_electrons_eV": 3.81, "least_unscreened_plasma_energy_over_polarisations_eV": 3.53, "polarisation_of_plasmon_and_onset": "along b", "lowest_plasmon_eV": 9.61, "interband_onset_eV": null, "reflectance_percent": {"450 nm": 60, "550 nm": 62, "633 nm": 60, "650 nm": 59}, "permittivity_at_633_nm": {"ε1": -0.57, "ε2": 29}, "dip_in_reflectance": {"wavelength_nm": 690, "reflectance_percent": 59}, "interband_ε2": {"0.5 eV": 29, "0.75 eV": 52, "1 eV": 42, "1.25 eV": 33, "1.5 eV": 36, "2 eV": 28, "3 eV": 18, "5 eV": 8.0}, "plasmonic_quality_−ε1/ε2_at_633_nm": 0.02, "colour_CIELAB": {"L*": 83, "a*": -2, "b*": 1, "C*": 2}, "sunlight_absorbed_by_an_opaque_piece_percent": 39, "daylight_through_a_10_nm_film_percent": 16, "width_of_hyperbolic_range_eV": 0.0, "absorption_of_a_small_sphere_in_water_um2_per_um3": {"400 to 700 nm": 11, "700 to 1350 nm": 3.9}, "mean_interband_ε2_from_800_to_2500_nm": 40}, "ground_state": {"method": "r²SCAN", "program": "dft", "energy_above_hull_meV_per_atom": 40, "magnetic_order": "none"}, "notes_on_the_results": {"notes": ["The free electrons' plasma energy is 3.81 eV (3.8 along a, 4.1 along b and 3.5 along c). The plasmon is given for light polarised along b, where the crystal conducts best. That polarisation's ε₁ first rises through zero at 0.42 eV, but with an ε₂ of 52 that is too damped to count as a plasmon. The lowest zero that is sharp, or has little loss, is the plasmon at 9.61 eV.", "Up to 8 eV, the mean ε₂ of the transitions between bands has a local peak of 55 at 0.8 eV. For light polarised along b, the ε₂ of the transitions between bands is already over 1 at 0.3 eV, the lowest energy that is looked at, so no onset is given. A clear window, in which it stays under 1 just above the plasmon, is looked for only where the plasmon lies under 5 eV.", "At 633 nm, by axis, ε is 7.5 + 26i along a, −16 + 35i along b and 7.2 + 25i along c. Depending on the polarisation, it reflects 54% along a, 71% along b and 54% along c, a contrast of 17 points.", "The absorption of a small sphere of it in water has no strong, clear peak between 0.5 and 5 eV, but rises to 66 μm² per μm³ by 5 eV. The sphere's plasmon needs ε₁ near −3.5 and a small ε₂.", "From 1.65 eV to 2.35 eV, ε₁ is negative for one polarisation and positive for another, and that is the widest of several such stretches. But to count as hyperbolic it has to be larger in size than ε₂ in both, and no such range is 0.05 eV wide. Within that stretch it comes nearest at 1.88 eV, where ε is 7.6 + 25i along a, −16 + 39i along b and 7.1 + 25i along c.", "The remaining notes are on the crystal's structure and ground state.", "The crystal lies 40 meV per atom above another structure of this formula, one from OQMD in space group P6/mmm."]}, "run_times": {"this_property": ["r²SCAN single point with independent-particle optics (12 atoms, 216 k-points, 242 bands, k·p interpolation between the k-points): 9.2 min on 4 vCPUs (Intel Xeon)."]}}